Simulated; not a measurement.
{"formula": "Sn5GeSe6", "space_group": "C2/m", "property": "electric field gradients and quadrupole couplings", "method": {"name": "r²SCAN+rVV10", "program": "dft", "known_error": "These runs use's own PAW data, which differ from the ground state's."}, "notes": ["The gradients are for atoms at rest. Vzz is the tensor's principal value of largest size. A coupling is the size of eQVzz/h, for the isotope's tabulated quadrupole moment Q (Stone, IAEA, INDC(NDS)-0833, 2021). A site's number counts its element's sites in the structure's order.", "Spin–orbit coupling is left out, which can move the gradients at and beside Sn. In our tests it moved some heavy elements' by next to nothing, and Bi's in Bi₂Se₃ by over half.", "The remaining notes are on the crystal's structure and ground state.", "The ground state's two gaps alone don't show whether spin–orbit coupling has inverted the bands."], "caution": "Some of these results are doubtful; see the notes after them.", "values": {"sites": {"Sn1": {"Vzz_1e21_V_per_m2": 2.67, "asymmetry": 0.27}, "Sn2": {"Vzz_1e21_V_per_m2": -1.11, "asymmetry": 0.68}, "Sn3": {"Vzz_1e21_V_per_m2": -0.52, "asymmetry": 0.48}, "Ge": {"Vzz_1e21_V_per_m2": 0.95, "asymmetry": 0.18, "Vzz_axis": "towards a neighbouring Se", "isotope": "73Ge", "quadrupole_coupling_size_MHz": 4.51, "highest_NQR_line_MHz": 0.749}, "Se1": {"Vzz_1e21_V_per_m2": -0.49, "asymmetry": 0.94}, "Se2": {"Vzz_1e21_V_per_m2": 0.37, "asymmetry": 0.37}}}, "structure": {"cell": {"a": 7.27, "b": 12.55, "c": 7.255, "beta": 109.38}, "sites": [["Sn", "2a", 0, 0, 0], ["Sn", "4g", 0, 0.3339, 0], ["Sn", "4h", 0, 0.1683, 0.5], ["Ge", "2d", 0, 0.5, 0.5], ["Se", "4i", 0.2599, 0, 0.7486], ["Se", "8j", 0.2416, 0.3389, 0.7418]], "relaxed_in": "r²SCAN+rVV10", "starting_structure": "a calculated one from the Alexandria database"}, "ground_state": {"method": "r²SCAN+rVV10", "program": "dft", "energy_above_hull_meV_per_atom": 56, "magnetic_order": "none"}, "notes_on_the_results": {"notes": ["By Löwdin's projections in the DFT code, Ge's p orbital along the axis of Vzz holds 0.62 electrons, and the two across it 0.64 each on average. These counts move charge from anions to cations, so they compare only between sites with like neighbours, and to about 0.03 electron. In our tests an imbalance of under 0.2 electron followed the gradient poorly.", "At Sn1, Sn2, Sn3, Se1 and Se2, a coarser mesh of k-points may change the gradient by up to a quarter, or by 0.04 × 10²¹ V/m² where it is small.", "Where the asymmetry is near 1, Vzz's sign and axis say little.", "The remaining notes are on the crystal's structure and ground state.", "The ground state's bands, in r²SCAN+rVV10, touch or overlap only slightly, and that functional can close a real gap."]}, "run_times": {"this_property": ["r²SCAN+rVV10 single point with electric field gradients (12 atoms, 600 k-points): 25 s on 16 vCPUs (Intel Xeon).", "r²SCAN+rVV10 single point with electric field gradients on a coarser k-mesh as a check (12 atoms, 288 k-points): 48 s on 4 vCPUs (Intel Xeon).", "r²SCAN+rVV10 single point (12 atoms, 5×5×5 k-mesh): 14 s on 16 vCPUs (AMD EPYC).", "Together these used 14 vCPU-minutes."]}}